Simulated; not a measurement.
{"formula": "NbMnGe", "space_group": "P-62m", "property": "magnetic ground state among collinear orders", "method": {"name": "r²SCAN", "program": "dft", "known_error": "On metals of V to Ni other than oxides and halides in our tests, it told rightly whether a magnet has a net moment or is an antiferromagnet in 82 of 96, made strong magnets' net moments 14% too large on average, and gave moments to 13 of 22 that have no magnetic order."}, "notes": ["The moments are spins alone, and a site's is that within a sphere whose radius is about 0.4 of its atom's shortest bond.", "A label such as Ge1 counts that element's sites, in the structure's order.", "r²SCAN can give a metal moments that are too large, or that the real one lacks, and can choose the wrong order.", "r²SCAN's large moments on Mn made several metals' volumes over 5% too large in our tests."], "caution": "Some of these results are doubtful; see the notes after them.", "structure": {"cell": {"a": 6.649, "c": 3.618}, "sites": [["Nb", "3f", 0.4114, 0, 0], ["Mn", "3g", 0.7486, 0, 0.5], ["Ge", "1a", 0, 0, 0], ["Ge", "2d", "1/3", "2/3", 0.5]], "relaxed_in": "r²SCAN", "starting_structure": "a measured one from the Crystallography Open Database"}, "values": {"magnetic_order": "antiferromagnetic", "kind_of_order_is_decided_in_this_method": true, "net_moment_μB_per_formula_unit": 0.0, "site_moments_μB": {"Nb": [0.29, -0.29, 0.06, -0.06], "Mn": [3.27, -3.27], "Ge1": [0.09, -0.09]}, "list_of_orders": [{"order": "the ground state's order (spins opposed in none of the Mn–Mn pairs at 2.85 Å, none at 3.68 Å and 2/3 at 4.38 Å)", "energy_meV_per_magnetic_atom": -27}, {"order": "spins opposed in 2/3 of the Mn–Mn pairs at 2.85 Å, none at 3.68 Å and 1/3 at 4.38 Å", "energy_meV_per_magnetic_atom": -10.1}, {"order": "spins opposed in 2/3 of the Mn–Mn pairs at 2.85 Å, none at 3.68 Å and 2/3 at 4.38 Å", "energy_meV_per_magnetic_atom": -1.7}, {"order": "parallel spins", "energy_meV_per_magnetic_atom": 0}]}, "ground_state": {"method": "r²SCAN", "program": "dft", "energy_above_hull_meV_per_atom": 0}, "notes_on_the_results": {"notes": ["By their coarse meshes of k-points, the list's energies can be several meV off.", "Spins are parallel out to 3.62 Å, and opposed in 2/3 of the Mn–Mn pairs at 4.39 Å and in none at 4.63 Å. The spins form (100) layers 1.4 to 2.9 Å apart, three up and three down.", "This is the lowest state found from nine collinear starts. The list's distances and energies, per Mn, are from rougher runs with fewer k-points, on the structure relaxed from parallel spins. With the two compared states relaxed and with the full k-points, this state lies 38 meV per Mn below parallel spins. The list leaves out further states, from +19.8 up.", "By our own fit to the orders' energies, the couplings compete. So a non-collinear order, which this search leaves out, may be lower.", "In its magnetic order, a distortion shifts atoms by up to 0.02 Å, which is averaged out in the structure that is given."]}}